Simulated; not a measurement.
{"formula": "Bi2CuScS5", "space_group": "Cmc2_1", "property": "infrared spectrum", "method": {"name": "r²SCAN, from the harmonic vibrations at Γ and the Born charges", "program": "dft", "known_error": "In our tests of r²SCAN on 200 measured infrared and Raman lines of 41 crystals, half of the frequencies were within 1.6% and nine in ten within 7%, soft ones worst, but no intensity was compared with a measurement."}, "notes": ["By symmetry, the optical modes are 9A2, seen in Raman spectra alone; and 17A1 + 8B1 + 17B2, seen in both Raman and infrared spectra.", "Only a few kinds of bond are examined in naming a mode's motion, so it may also stretch others.", "The lines are at their harmonic, transverse frequencies. Stability away from Γ wasn't calculated. Intensities are areas, averaged over directions and for a mole of the formula as it's written. A relative one has the largest as 100, and is null where symmetry forbids the line. Brackets give the direction of the field that is absorbed. Only the main shares of the kinetic energy are given.", "r²SCAN can greatly overstate the polar distortion of a salt of Pb or Bi, and the frequencies and the static permittivity may then be well off.", "The values leave out spin–orbit coupling.", "The remaining notes are on the crystal's structure and ground state.", "r²SCAN puts Cu's and Ag's filled d levels too high, so such a compound's gap is typically 0.6 to 1.1 eV too narrow, and can close.", "With spin–orbit coupling a gap in r²SCAN is usually too narrow, so it needn't be nearer the real one than the gap without."], "structure": {"cell": {"a": 3.858, "b": 18.015, "c": 11.898}, "sites": [["Bi", "4a", 0, 0.092, 0], ["Bi", "4a", 0, 0.1474, 0.4049], ["Cu", "4a", 0, 0.4264, 0.1854], ["Sc", "4a", 0, 0.1989, 0.7363], ["S", "4a", 0, 0.0593, 0.7858], ["S", "4a", 0, 0.2911, 0.389], ["S", "4a", 0, 0.3099, 0.0961], ["S", "4a", 0, 0.3462, 0.7497], ["S", "4a", 0, 0.4934, 0.0234]], "relaxed_in": "r²SCAN", "starting_structure": "a calculated one from the Alexandria database"}, "values": {"infrared_active_lines": 42, "strongest_line_cm-1": 198, "its_intensity_km_per_mol": 1641, "total_intensity_km_per_mol": 4645, "highest_polar_longitudinal_frequency_cm-1": 335, "lines": [{"frequency_cm-1": 28, "symmetry": "A2", "relative_intensity": null, "raman_active": true, "kinetic_energy": "Bi 92%"}, {"frequency_cm-1": 33, "symmetry": "B1 (∥ a)", "relative_intensity": 0, "raman_active": true, "kinetic_energy": "Bi 94%"}, {"frequency_cm-1": 37, "symmetry": "A2", "relative_intensity": null, "raman_active": true, "kinetic_energy": "Bi 91%"}, {"frequency_cm-1": 39, "symmetry": "A1 (∥ c)", "relative_intensity": 0, "raman_active": true, "kinetic_energy": "Bi 78%, S 18%"}, {"frequency_cm-1": 51, "symmetry": "B2 (∥ b)", "relative_intensity": 0, "raman_active": true, "kinetic_energy": "Bi 81%"}, {"frequency_cm-1": 53, "symmetry": "A1 (∥ c)", "relative_intensity": 0, "raman_active": true, "kinetic_energy": "Bi 70%, S 17%"}, {"frequency_cm-1": 60, "symmetry": "B1 (∥ a)", "relative_intensity": 10, "raman_active": true, "kinetic_energy": "Cu 33%, Bi 32%, S 24%"}, {"frequency_cm-1": 63, "symmetry": "B2 (∥ b)", "relative_intensity": 0, "raman_active": true, "kinetic_energy": "Bi 85%"}, {"frequency_cm-1": 69, "symmetry": "A1 (∥ c)", "relative_intensity": 0, "raman_active": true, "kinetic_energy": "Bi 69%"}, {"frequency_cm-1": 73, "symmetry": "A2", "relative_intensity": null, "raman_active": true, "kinetic_energy": "Cu 64%, S 23%"}, {"frequency_cm-1": 80, "symmetry": "B2 (∥ b)", "relative_intensity": 0, "raman_active": true, "kinetic_energy": "Bi 81%"}, {"frequency_cm-1": 85, "symmetry": "A1 (∥ c)", "relative_intensity": 2, "raman_active": true, "kinetic_energy": "Bi 33%, Cu 30%, S 27%"}, {"frequency_cm-1": 90, "symmetry": "B2 (∥ b)", "relative_intensity": 2, "raman_active": true, "kinetic_energy": "Cu 40%, Bi 35%, S 19%"}, {"frequency_cm-1": 101, "symmetry": "B1 (∥ a)", "relative_intensity": 7, "raman_active": true, "kinetic_energy": "S 40%, Cu 36%, Sc 22%"}, {"frequency_cm-1": 108, "symmetry": "B2 (∥ b)", "relative_intensity": 3, "raman_active": true, "kinetic_energy": "Cu 57%, S 32%"}, {"frequency_cm-1": 113, "symmetry": "A1 (∥ c)", "relative_intensity": 4, "raman_active": true, "kinetic_energy": "Cu 44%, S 28%, Bi 19%"}, {"frequency_cm-1": 117, "symmetry": "B2 (∥ b)", "relative_intensity": 1, "raman_active": true, "kinetic_energy": "S 42%, Cu 29%, Sc 26%"}, {"frequency_cm-1": 118, "symmetry": "A1 (∥ c)", "relative_intensity": 0, "raman_active": true, "kinetic_energy": "Cu 46%, S 23%, Bi 16%"}, {"frequency_cm-1": 120, "symmetry": "A2", "relative_intensity": null, "raman_active": true, "kinetic_energy": "Sc 47%, S 38%"}, {"frequency_cm-1": 150, "symmetry": "A1 (∥ c)", "relative_intensity": 10, "raman_active": true, "kinetic_energy": "S 56%, Bi 20%, Sc 20%"}, {"frequency_cm-1": 154, "symmetry": "B2 (∥ b)", "relative_intensity": 0, "raman_active": true, "kinetic_energy": "S 52%, Sc 25%"}, {"frequency_cm-1": 183, "symmetry": "A2", "relative_intensity": null, "raman_active": true, "kinetic_energy": "S 96%"}, {"frequency_cm-1": 191, "symmetry": "B2 (∥ b)", "relative_intensity": 3, "raman_active": true, "kinetic_energy": "S 82%"}, {"frequency_cm-1": 198, "symmetry": "B1 (∥ a)", "relative_intensity": 100, "raman_active": true, "kinetic_energy": "S 64%, Sc 32%"}, {"frequency_cm-1": 200, "symmetry": "A1 (∥ c)", "relative_intensity": 3, "raman_active": true, "kinetic_energy": "S 82%"}, {"frequency_cm-1": 206, "symmetry": "A1 (∥ c)", "relative_intensity": 0, "raman_active": true, "kinetic_energy": "S 76%, Cu 17%"}, {"frequency_cm-1": 211, "symmetry": "B1 (∥ a)", "relative_intensity": 1, "raman_active": true, "kinetic_energy": "S 98%"}, {"frequency_cm-1": 212, "symmetry": "B2 (∥ b)", "relative_intensity": 3, "raman_active": true, "kinetic_energy": "S 75%", "motion": "stretches Cu–S"}, {"frequency_cm-1": 216, "symmetry": "A2", "relative_intensity": null, "raman_active": true, "kinetic_energy": "S 82%"}, {"frequency_cm-1": 221, "symmetry": "A1 (∥ c)", "relative_intensity": 0, "raman_active": true, "kinetic_energy": "S 87%"}, {"frequency_cm-1": 227, "symmetry": "A2", "relative_intensity": null, "raman_active": true, "kinetic_energy": "S 96%"}, {"frequency_cm-1": 228, "symmetry": "B2 (∥ b)", "relative_intensity": 0, "raman_active": true, "kinetic_energy": "S 86%"}, {"frequency_cm-1": 229, "symmetry": "B1 (∥ a)", "relative_intensity": 3, "raman_active": true, "kinetic_energy": "S 90%"}, {"frequency_cm-1": 244, "symmetry": "B1 (∥ a)", "relative_intensity": 22, "raman_active": true, "kinetic_energy": "S 75%, Sc 23%"}, {"frequency_cm-1": 246, "symmetry": "A2", "relative_intensity": null, "raman_active": true, "kinetic_energy": "S 70%, Sc 29%"}, {"frequency_cm-1": 250, "symmetry": "A1 (∥ c)", "relative_intensity": 17, "raman_active": true, "kinetic_energy": "S 70%, Sc 26%"}, {"frequency_cm-1": 252, "symmetry": "B2 (∥ b)", "relative_intensity": 11, "raman_active": true, "kinetic_energy": "S 76%"}, {"frequency_cm-1": 262, "symmetry": "B2 (∥ b)", "relative_intensity": 0, "raman_active": true, "kinetic_energy": "S 87%"}, {"frequency_cm-1": 265, "symmetry": "A1 (∥ c)", "relative_intensity": 2, "raman_active": true, "kinetic_energy": "S 90%"}, {"frequency_cm-1": 274, "symmetry": "B2 (∥ b)", "relative_intensity": 32, "raman_active": true, "kinetic_energy": "S 59%, Sc 35%"}, {"frequency_cm-1": 279, "symmetry": "A1 (∥ c)", "relative_intensity": 2, "raman_active": true, "kinetic_energy": "S 57%, Sc 39%"}, {"frequency_cm-1": 284, "symmetry": "A1 (∥ c)", "relative_intensity": 29, "raman_active": true, "kinetic_energy": "S 59%, Sc 34%"}, {"frequency_cm-1": 285, "symmetry": "A2", "relative_intensity": null, "raman_active": true, "kinetic_energy": "S 80%, Cu 20%", "motion": "stretches Cu–S"}, {"frequency_cm-1": 285, "symmetry": "B1 (∥ a)", "relative_intensity": 0, "raman_active": true, "kinetic_energy": "S 80%, Cu 20%", "motion": "stretches Cu–S"}, {"frequency_cm-1": 287, "symmetry": "A1 (∥ c)", "relative_intensity": 0, "raman_active": true, "kinetic_energy": "S 88%"}, {"frequency_cm-1": 296, "symmetry": "B2 (∥ b)", "relative_intensity": 5, "raman_active": true, "kinetic_energy": "S 92%"}, {"frequency_cm-1": 310, "symmetry": "A1 (∥ c)", "relative_intensity": 0, "raman_active": true, "kinetic_energy": "S 93%"}, {"frequency_cm-1": 311, "symmetry": "B2 (∥ b)", "relative_intensity": 2, "raman_active": true, "kinetic_energy": "S 96%"}, {"frequency_cm-1": 321, "symmetry": "B2 (∥ b)", "relative_intensity": 0, "raman_active": true, "kinetic_energy": "S 90%"}, {"frequency_cm-1": 328, "symmetry": "B2 (∥ b)", "relative_intensity": 1, "raman_active": true, "kinetic_energy": "S 57%, Sc 41%"}, {"frequency_cm-1": 331, "symmetry": "A1 (∥ c)", "relative_intensity": 2, "raman_active": true, "kinetic_energy": "S 94%"}]}, "ground_state": {"method": "r²SCAN", "program": "dft", "energy_above_hull_meV_per_atom": 21, "magnetic_order": "none"}, "notes_on_the_results": {"notes": ["The Born charges, as means over directions and each element's atoms, are 4.10 for Bi, 0.31 for Cu, 3.61 for Sc and −2.43 for S. A line's dipole needn't follow from the mean Born charges, since their principal values run from 2.59 to 5.49 for Bi, from 2.74 to 4.75 for Sc and from −4.08 to −0.64 for S."]}, "run_times": {"this_property": ["r²SCAN DFPT Γ-point phonons, permittivity and Born charges with their ground state (18 atoms, 81 k-points, further k-points of its own for the field's response): 4.8 min on 16 vCPUs (Intel Xeon)."]}}